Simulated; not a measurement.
{"formula": "Li3BN2", "space_group": "P4_2/mnm", "property": "large polarons", "method": {"name": "r²SCAN, by Fröhlich's model and Feynman's solution of it, from the band masses, the Born charges and the vibrations at Γ", "program": "dft", "known_error": "In our tests on six simple semiconductors and halides, the electrons' coupling lay within 20% of the value that follows from measurements in five (listed by Devreese, arXiv:cond-mat/0004497) and was half of it in CuCl (whose measured phonon we took from memory), and holes, edges of d or f bands and compounds of Pb, Bi or Po weren't tested."}, "notes": ["Masses are in electron masses, at the polar phonons' energy from each band edge, and α is the Fröhlich coupling. The model leaves out short-range forces, which can trap a carrier whatever its α.", "Here k is in the reciprocal vectors of the cell that is given.", "The remaining notes are on the crystal's structure and ground state.", "The gap in r²SCAN is typically 20 to 30% too narrow, by our tests."], "structure": {"cell": {"a": 4.631, "c": 5.183}, "sites": [["Li", "2a", 0, 0, 0], ["Li", "4d", 0, 0.5, 0.25], ["B", "2b", 0, 0, 0.5], ["N", "4f", 0.2956, 0.2956, 0]], "relaxed_in": "r²SCAN", "starting_structure": "a measured one from the Crystallography Open Database"}, "values": {"electron_frohlich_coupling": 2.7, "electron_polaron_binding_meV": 163, "electron_polaron_mass_m_e": 1.2, "hole_frohlich_coupling": 4.81, "hole_polaron_binding_meV": 298, "hole_polaron_mass_m_e": null, "mean_longitudinal_polar_phonon_meV": 58}, "ground_state": {"method": "r²SCAN", "program": "dft", "energy_above_hull_meV_per_atom": 0, "magnetic_order": "none"}, "notes_on_the_results": {"notes": ["ε∞ is 3.64 and ε₀ is 16.3, and 1/ε∞ − 1/ε₀, as a mean over directions, is 0.206. The longitudinal polar modes that screen most lie between 27 and 87 meV. One mean stands for them only roughly.", "Electrons, at a point near k = (0.09, 0.09, 0): the conductivity mass is 0.67, and α uses ⟨√m⟩² = 0.68. Summed over the polar modes, α is 2.70, and with a mean phonon of 58 meV the length √(ħ/2mω) is 9.8 Å. The polaron is bound by 163 meV, and its mass is 1.2.", "Holes, at A: the conductivity mass is 1.5, and α uses ⟨√m⟩² = 2.0, over 2 bands. Summed over the polar modes, α is 4.81, and with a mean phonon of 58 meV the length √(ħ/2mω) is 5.8 Å. The polaron is bound by 298 meV, and its mass is 14. With the band's anisotropy, the coupling is taken to add to the polaron's mass as α = 6.45 would in a round band. The bands' mixing, which is left out, would make the polaron heavier. By direction and band, the masses run from about 0.84 to 20 or more, so one mass stands for them only roughly. The polaron's mass counts as no value, since at so strong a coupling it rises steeply with any error in α, and the carrier may trap itself."]}, "run_times": {"this_property": ["r²SCAN DFPT Γ-point phonons, permittivity and Born charges with their ground state (12 atoms, 5×5×5 k-mesh, further k-points of its own for the field's response): 16 s on 16 vCPUs (AMD EPYC).", "r²SCAN single point with band energies, 3 runs (12 atoms, 5×5×5 k-mesh): from 5 s (bands at 1 k-point) to 7 s (bands at 92 k-points) on 4 vCPUs (AMD EPYC), summing to 18 s.", "Together these used 5.5 vCPU-minutes."]}}